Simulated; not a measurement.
{"formula": "CsRb2TlBi2", "space_group": "Ibam", "property": "relaxed structure and formation energy", "method": {"name": "r²SCAN+rVV10", "program": "our DFT code"}, "notes": ["A learned potential took the relaxation's first steps, and DFT finished it. No distortion of lower symmetry was looked for, except any that an order of spins or orbitals brings, so the crystal may be unstable against one.", "The hull is built from a list of measured and predicted phases of these elements, in the same method. Most of those were relaxed by a learned potential and then loosely by DFT, which in a few left the potential's cell as it was.", "Without spin–orbit coupling, which lowers free atoms of Tl, Pb, Bi and Po, the cohesive energy is too high.", "The formation energy is relative to bcc Cs, bcc Rb, hcp Tl and rhombohedral Bi.", "Our list of phases has no other structure of this formula, so none was compared.", "Without spin–orbit coupling, the gap in r²SCAN+rVV10 of a compound of Pb, Bi or Po can be far wider than the real one, as it is in PbTe and Bi₂Te₃.", "With spin–orbit coupling a gap in r²SCAN+rVV10 is usually too narrow, so it needn't be nearer the real one than the gap without."], "caution": "Some of these results are doubtful; see the notes after them.", "values": {"formation_energy_eV_per_atom": -0.397, "energy_above_hull_meV_per_atom": 47, "cohesive_energy_eV_per_atom": 2.04, "band_gap_eV": 0.24, "gap_is_direct": false, "least_direct_gap_eV": 0.28, "density_g_per_cm3": 5.37, "volume_Å3_per_atom": 47.69, "magnetic_order": "none", "formation_energy_with_spin_orbit_eV_per_atom": -0.421, "band_gap_with_spin_orbit_eV": 0.0, "states_at_fermi_level_with_spin_orbit_per_eV_per_atom": null, "dimensions_of_bonding": 3, "is_polar": false, "nearest_neighbours_Å": {"Tl–Bi": 3.06, "Rb–Bi": 3.66, "Cs–Bi": 3.88}, "neighbours": {"Cs": "4 Bi at 3.88 Å, 2 Cs at 3.94 Å and 4 Rb at 4.43 Å", "Rb": "5 Bi at 3.66 to 4.17 Å, 2 Tl at 3.72 Å and 2 Cs at 4.43 Å", "Tl": "4 Bi at 3.06 Å and 4 Rb at 3.72 Å", "Bi": "2 Tl at 3.06 Å (80° apart), 5 Rb at 3.66 to 4.17 Å and 2 Cs at 3.88 Å"}, "shortest_distances_of_other_pairs_Å": {"Tl–Tl": 3.94}, "lowest_mixture_of_other_formulas": [{"formula": "Rb6TlBi3", "space_group": "P2_1/m", "share_of_atoms": 0.333, "formation_energy_eV_per_atom": -0.455, "structure_is_by_analogy": true}, {"formula": "RbBi", "space_group": "P2_1/c", "share_of_atoms": 0.267, "formation_energy_eV_per_atom": -0.483, "structure_is_from": "the Materials Project"}, {"formula": "Cs2TlBi", "space_group": "Pbcm", "share_of_atoms": 0.267, "formation_energy_eV_per_atom": -0.457, "structure_is_by_analogy": true}, {"formula": "CsTl2Bi", "space_group": "P2_1/m", "share_of_atoms": 0.133, "formation_energy_eV_per_atom": -0.31, "structure_is_by_analogy": true}], "energy_above_that_mixture_meV_per_atom": 47}, "structure": {"cell": {"a": 9.433, "b": 15.381, "c": 7.889}, "sites": [["Cs", "4a", 0, 0, 0.25], ["Rb", "8j", 0.1849, 0.3296, 0], ["Tl", "4b", 0.5, 0, 0.25], ["Bi", "8j", 0.1864, 0.6009, 0]], "relaxed_in": "r²SCAN+rVV10", "before_relaxation": {"source": "a calculated one from the Alexandria database", "space_group": "Ibam", "cell": {"a": 9.661, "b": 15.553, "c": 8.207}, "sites": [["Cs", "4a", 0, 0, 0.25], ["Rb", "8j", 0.1749, 0.3251, 0], ["Tl", "4b", 0.5, 0, 0.25], ["Bi", "8j", 0.1877, 0.5963, 0]]}}, "notes_on_the_results": {"notes": ["The values with spin–orbit coupling rest on a further run, with no atom moved. All the others leave it out. In our tests on six compounds, our DFT code and VASP differed by 0.01 eV per atom on average in the coupling's effect on the formation energy. Its states at the Fermi level have no value with spin–orbit coupling, since the mesh of k-points doesn't resolve so few.", "With a gap as narrow as this crystal's, r²SCAN+rVV10 can put the wrong valley lowest, as it does in Ge.", "No moments survive from a start with parallel spins.", "The band gap is indirect, from a point near k = (0.16, 0, 0) to Γ. At their nearest, the two edges' k-points lie 0.10 Å⁻¹ apart. The least direct gap lies at Γ. Here k is in the reciprocal axes of the conventional cell.", "With spin–orbit coupling it has no gap, as the valence and conduction bands touch."], "on_the_method": {"known_error": "On compounds with a large volume per atom in our tests, it missed measured formation enthalpies by 0.06 eV per atom and volumes by 1.7% on average. Its competing phases and elements may have used any of our builds. Put on one zero, their energies agreed within 0.13 meV per atom in nine of ten, but about one magnetic run in fifty ended in another state."}}, "run_times": {"relaxation_and_ground_state": ["The learned potential PET-MAD, first guess at the structure, which DFT may not use (12 atoms): 16 s on 4 vCPUs (Intel Xeon).", "Our DFT code, r²SCAN+rVV10 single point, 4 runs (12 atoms): from 13 s (24 k-points, light settings) to 29 s (16 k-points, spin-polarised) on 4 vCPUs (Intel Xeon), summing to 76 s.", "Our DFT code, r²SCAN+rVV10 relaxation, 2 runs (12 atoms): 5 s (72 k-points, 2 steps) and 7 s (32 k-points, 6 steps) on 16 vCPUs (AMD EPYC).", "Our DFT code, r²SCAN+rVV10 single point with band energies, 2 runs (12 atoms, 48 k-points): 8 s (bands at 65 k-points) and 10 s (bands at 17 k-points) on 16 vCPUs.", "Our DFT code, r²SCAN+rVV10+SOC single point with band energies (12 atoms, 24 k-points, bands at 11 k-points): 8 s on 16 vCPUs (AMD EPYC).", "Our DFT code, r²SCAN+rVV10+SOC single point with density of states (12 atoms, 32 k-points, 256-point k-mesh for the density of states): 89 s on 16 vCPUs (AMD EPYC).", "Together these used 40 vCPU-minutes."]}}